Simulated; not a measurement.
{"formula": "TiMn2Pt", "space_group": "P4/mmm", "property": "vacancy", "of": {"defect": "Ti vacancy", "charge": 0}, "method": {"name": "r²SCAN supercell, relaxed in a fixed cell", "program": "dft", "known_error": "In 25 pure metals the vacancy's energy was 0.3 eV from the measured one on average and up to 1.1 eV off; no alloy or metallic compound was checked, and of magnetic compounds only two oxides, whose O vacancies were 0.3 and 0.9 eV too high."}, "notes": ["It is in a ferrimagnetic supercell of 48 atoms that repeats every 9.4 Å.", "In the compound the chemical potential of Ti is at most its element's, and wherever it is lower, the vacancy costs less by as much.", "The values leave out spin–orbit coupling.", "The remaining notes are on the crystal's structure and ground state.", "r²SCAN can give a metal moments that are too large, or that the real one lacks, and can choose the wrong order.", "r²SCAN's large moments on Mn made several metals' volumes over 5% too large in our tests."], "structure": {"cell": {"a": 3.974, "c": 3.742}, "sites": [["Ti", "1a", 0, 0, 0], ["Mn", "2e", 0, 0.5, 0.5], ["Pt", "1c", 0.5, 0.5, 0]], "relaxed_in": "r²SCAN", "starting_structure": "a calculated one from the Alexandria database"}, "values": {"formation_energy_with_its_atom_put_in_its_element_eV": 2.2, "the_same_with_no_atom_moved_eV": 2.39, "element_as": "ω-Ti (space group P6/mmm, lower in r²SCAN than its usual form)", "change_of_net_moment_muB": 3.6}, "ground_state": {"method": "r²SCAN", "program": "dft", "energy_above_hull_meV_per_atom": 0, "magnetic_order": "ferrimagnetic"}, "notes_on_the_results": {"notes": ["Relaxing moves the nearest atoms: 8 Mn by 0.09 Å inwards; 4 Pt by 0.04 Å outwards.", "A learned potential (PET-OMat) gave DFT its first guess, and found no other low minimum by pushing the atoms around this vacancy."]}, "run_times": {"this_property": ["The learned potential PET-OMat, relaxations of a supercell with a vacancy (47 atoms, 1 defect position): 29 s on 16 vCPUs (AMD EPYC).", "r²SCAN relaxation in a fixed cell, 2 runs (3×3×3 k-mesh, spin-polarised, 4 steps): 89 s (48 atoms) and 2.5 min (47 atoms) on 16 vCPUs (Intel Xeon).", "r²SCAN single point, 2 runs (4 atoms, spin-polarised): 21 s (324 k-points) and 2.2 min (2,592 k-points) on 4 vCPUs (Intel Xeon).", "r²SCAN single point, 2 runs (47 atoms, spin-polarised): 86 s (3×3×3 k-mesh) and 9.3 min (216 k-points) on 16 vCPUs (Intel Xeon).", "Together these used 4.2 vCPU-hours.", "Its runs, timed or not, include those on the perfect crystal, but not any shared ones behind its element's energy."]}}